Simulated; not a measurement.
{"formula": "GaP", "space_group": "F-43m", "property": "vacancy", "of": {"defect": "Ga vacancy", "charge": 0}, "method": {"name": "r²SCAN supercell, relaxed in a fixed cell", "program": "dft", "known_error": "In 25 pure metals the vacancy's energy was 0.3 eV from the measured one on average and up to 1.1 eV off, and five vacancies other than O's in compounds with a gap were 0.2 to 1.1 eV too low; no alloy or metallic compound was checked, and of magnetic compounds only two oxides, whose O vacancies were 0.3 and 0.9 eV too high."}, "notes": ["It is in a supercell of 64 atoms that repeats every 10.9 Å.", "In the compound the chemical potential of Ga is at most its element's, and wherever it is lower, the vacancy costs less by as much.", "This functional tends to spread holes that may really be localised, with a distortion and a deep level, and no starting structure was made to localise a single one.", "Only the neutral defect was calculated, though in a crystal with a gap a charged one may cost less.", "The remaining notes are on the crystal's structure and ground state.", "The gap in r²SCAN is typically 20 to 30% too narrow, by our tests."], "caution": "Some of these results are doubtful; see the notes after them.", "values": {"formation_energy_with_its_atom_put_in_its_element_eV": 4.83, "the_same_with_no_atom_moved_eV": 5.0, "element_as": "α-Ga (space group Cmce)", "change_of_net_moment_muB": null}, "structure": {"cell": {"a": 5.452}, "sites": [["Ga", "4a", 0, 0, 0], ["P", "4c", 0.25, 0.25, 0.25]], "relaxed_in": "r²SCAN", "starting_structure": "a measured one from the Crystallography Open Database"}, "ground_state": {"method": "r²SCAN", "program": "dft", "energy_above_hull_meV_per_atom": 0, "magnetic_order": "none"}, "notes_on_the_results": {"notes": ["The energy with no atom moved is rough, since it adds the gain by relaxing as found on the relaxation's coarser k-points.", "Relaxing moves the nearest atoms: 4 P by 0.14 Å inwards.", "It has a moment of 1.95 μB. This cell's electrons don't divide between the spins in whole numbers, as a lone defect's would, so its moment is unsure. The crystal's gap in r²SCAN is 1.84 eV, and the vacancy leaves 3.0 holes in the valence band or near it. Electrons or holes crowd the band of so small a cell, and an estimate of that, 0.02 eV, has been taken off the energy.", "The final run's finer k-points raised the vacancy's energy by 0.29 eV, which is included. A learned potential (PET-OMat) gave DFT its first guess, and found no other low minimum by pushing the atoms around this vacancy. A further starting structure for DFT had a new bond between two of the vacancy's anions. That gave no clearly lower form."]}, "run_times": {"this_property": ["The learned potential PET-OMat, relaxations of a supercell with a vacancy (63 atoms, 1 defect position): 49 s on 16 vCPUs (AMD EPYC).", "r²SCAN relaxation in a fixed cell, 5 runs (4 k-points): from 11 s (64 atoms, 4 steps) to 33 s (63 atoms, spin-polarised, 3 steps) on 16 vCPUs, summing to 2.0 min.", "r²SCAN single point, 5 runs: from 3 s (2 atoms, 128 k-points) to 79 s (63 atoms, 4 k-points, spin-polarised) on 4 vCPUs (AMD EPYC), summing to 3.8 min.", "r²SCAN single point, 7 runs (63 atoms, spin-polarised): from 21 s (4 k-points) to 57 s (3×3×3 k-mesh) on 16 vCPUs, summing to 4.0 min.", "Together these used 2.0 vCPU-hours.", "Its runs, timed or not, include those on the perfect crystal, but not any shared ones behind its element's energy."]}}